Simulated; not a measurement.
{"formula": "Cr4PuS8", "space_group": "R-3m", "property": "band gap", "method": {"name": "HSE06, without phonons or spin–orbit coupling", "program": "dft", "known_error": "We have no test on such magnets, and in our tests on four magnetic dioxides of actinides HSE06 missed the measured gap by 0.3 eV on average."}, "notes": ["HSE06 can open a false gap in a magnetic chalcogenide, pnictide or intermetallic compound of V, Cr, Fe, Co or Ni that is really a metal, or make a real gap far too wide: in one of our tests three times the measured one.", "HSE06 with spin–orbit coupling isn't set up here for magnets.", "Spin–orbit coupling, which is left out, splits a partly filled f shell, and may change this gap markedly.", "Coordinates of k are in the reciprocal axes of the conventional cell.", "The remaining notes are on the crystal's structure and ground state.", "A partly filled 5f shell has several states in r²SCAN, and a calculation can end in one that is up to 0.1 eV per atom above the lowest, with another gap and another ranking of the magnetic orders.", "r²SCAN puts the filled 5f levels of plutonium too high and the empty ones too low, which can close a gap, and then makes its magnetic order unreliable.", "Without a U, r²SCAN can turn an insulating sulfide or selenide with moments into a metal, as r²SCAN did GaV₄S₈ in our tests, though most such metals had no gap in HSE06 either.", "r²SCAN can give a metal moments that are too large, or that the real one lacks, and can choose the wrong order."], "caution": "The crystal's structure or ground state is in some doubt; see the notes after the results.", "structure": {"cell": {"a": 6.951, "c": 18.56}, "sites": [["Cr", "3a", 0, 0, 0], ["Cr", "9e", 0.5, 0, 0], ["Pu", "3b", 0, 0, 0.5], ["S", "6c", 0, 0, 0.2632], ["S", "18h", 0.1643, 0.8357, 0.0721]], "relaxed_in": "r²SCAN", "starting_structure": "a calculated one from the Alexandria database"}, "values": {"band_gap_eV": 0.25, "gap_type": "direct", "valence_top_at": "zone-boundary point k = (0, 0, 1.5)", "conduction_bottom_at": "zone-boundary point k = (0, 0, 1.5)", "least_direct_gap_eV": 0.25, "band_gap_with_spin_orbit_eV": null}, "ground_state": {"method": "r²SCAN", "program": "dft", "energy_above_hull_meV_per_atom": 35, "band_gap_eV": 0.0, "band_gap_with_spin_orbit_eV": 0.0, "magnetic_order": "ferrimagnetic", "kind_of_order_is_decided_in_this_method": false}, "notes_on_the_results": {"notes": ["Both edges belong to the majority spin.", "The remaining notes are on the crystal's structure and ground state.", "The ground state's moments on plutonium are the spins alone, without the orbital moments that spin–orbit coupling brings. The real moments on plutonium, and their order, may be quite different, or they may vanish.", "The magnetic order is undecided, since the lowest states are too close to rank with confidence.", "A distortion to a lower symmetry strains the crystal by up to 0.5% and shifts atoms by up to 0.01 Å, which is averaged out in the structure that is given."]}, "run_times": {"this_property": ["HSE06 single point with band energies, 3 runs (13 atoms, 60 k-points, spin-polarised): from 14 min to 24 min (both of those: bands at 8 k-points) on 16 vCPUs (Intel Xeon), summing to 55 min.", "PBEsol+U single point, 6 runs (13 atoms, 16 k-points, spin-polarised): 18 to 48 s each on 4 vCPUs (Intel Xeon), summing to 2.8 min.", "PBEsol+U search for the lowest filling of the orbitals (13 atoms, 16 k-points, spin-polarised, light settings): 3.9 min on 4 vCPUs (Intel Xeon).", "Together these used 15 vCPU-hours."]}}